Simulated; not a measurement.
{"formula": "TlAgMnCl4", "space_group": "P2_1/m", "property": "band gap", "method": {"name": "HSE06, without phonons or spin–orbit coupling, but for the values that name the coupling", "program": "dft", "known_error": "In our tests on 44 magnetic insulators of 3d metals, HSE06 missed the measured gap, mostly an edge of absorption, by 0.7 eV on average, and was usually too wide."}, "notes": ["Excitations within a partly filled d shell can absorb light far below this gap.", "That is with the moments along c, and is only an estimate, since a magnet's band edges may be other states in the two methods.", "Coordinates of k are in the reciprocal axes of the conventional cell.", "The remaining notes are on the crystal's structure and ground state.", "r²SCAN+U+rVV10 can choose the wrong magnetic order, or give one to a crystal that really has none."], "values": {"band_gap_eV": 4.27, "gap_type": "indirect", "valence_top_at": "zone-boundary point k = (0, 0.5, 0.5)", "conduction_bottom_at": "zone-boundary point k = (0, 0, 0.5)", "least_direct_gap_eV": 4.45, "least_direct_gap_at": "zone-boundary point k = (0, 0, 0.5)", "band_gap_with_spin_orbit_eV": 4.15, "sizes_of_the_largest_moments_within_atomic_spheres_μB": {"Mn": 4.31}}, "structure": {"cell": {"a": 6.274, "b": 6.907, "c": 8.634, "beta": 105.35}, "sites": [["Tl", "2e", 0.2287, 0.25, 0.0488], ["Ag", "2e", 0.1837, 0.25, 0.5316], ["Mn", "2e", 0.7643, 0.25, 0.6717], ["Cl", "2e", 0.5177, 0.25, 0.4149], ["Cl", "2e", 0.6332, 0.25, 0.9017], ["Cl", "4f", 0.0378, -0.0016, 0.7175]], "relaxed_in": "r²SCAN+U+rVV10 (U = 1.7 eV on Mn)", "starting_structure": "a calculated one from the Alexandria database"}, "ground_state": {"method": "r²SCAN+U+rVV10", "program": "dft", "energy_above_hull_meV_per_atom": 79, "band_gap_eV": 3.47, "band_gap_with_spin_orbit_eV": 3.36, "magnetic_order": "antiferromagnetic"}, "notes_on_the_results": {"notes": ["The gap with spin–orbit coupling is HSE06's, less the 0.12 eV that the coupling takes from the gap in r²SCAN+U+rVV10 on this structure."]}, "run_times": {"this_property": ["HSE06 single point with band energies (14 atoms, 18 k-points, bands at 8 k-points, spin-polarised): 59 s on 16 vCPUs (Intel Xeon)."]}}